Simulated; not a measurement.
{"formula": "YPt2Ge2", "space_group": "P4/nmm", "property": "electron–phonon coupling and superconductivity", "method": {"name": "An attempt at harmonic phonons and their coupling to the electrons by linear response in PBEsol, with spin–orbit coupling, and then at the isotropic Eliashberg equations, with an assumed μ* of 0.13, the conventional value (arXiv:cond-mat/9604124), which we take at the phonons' root mean square energy", "program": "dft"}, "notes": ["The DFT code relaxed the crystal again in PBEsol, where its volume is 1.6% smaller and its cell's proportions change by 3%. Linear response gave its harmonic phonons and their coupling to the electrons, with spin–orbit coupling, on a mesh that stands for a supercell 12 Å wide. The electrons' smearing of 0.4 eV, with which the phonons were calculated, can hide a weak charge-density wave. For the sums over the Fermi surface, the phonons and their coupling were interpolated onto a much denser mesh.", "The second relaxation has no spin–orbit coupling.", "It's in PBEsol since we don't run r²SCAN's linear response with spin–orbit coupling."], "caution": "Some of these results are doubtful; see the notes after them.", "values": {"electron_phonon_coupling_lambda": null, "superconducting_temperature_K": null}, "structure": {"origin_choice": 2, "cell": {"a": 4.289, "c": 10.019}, "sites": [["Y", "2c", 0.25, 0.25, 0.2496], ["Pt", "2a", 0.75, 0.25, 0], ["Pt", "2c", 0.25, 0.25, 0.6258], ["Ge", "2b", 0.75, 0.25, 0.5], ["Ge", "2c", 0.25, 0.25, 0.8674]], "relaxed_in": "r²SCAN", "starting_structure": "a calculated one from the Open Quantum Materials Database"}, "ground_state": {"method": "r²SCAN", "program": "dft", "energy_above_hull_meV_per_atom": 16, "magnetic_order": "none"}, "notes_on_the_results": {"notes": ["No value is given. In PBEsol it has an imaginary harmonic phonon, of 2.8i meV at q = (0.25, 0, 0.5) in the reciprocal axes of the cell that is given. The crystal may distort, or be held by its atoms' own motion, or the functional may be wrong. A mode this small can also come from too few k-points. In that phonon, Pt has 58% of the atoms' mean square displacement and Ge 37%. That displacement is 100% in the plane of a and b. Of the mean square motion between Pt and its nearest neighbours (Ge), 3% is along the bonds and the rest across them. There were 2 runs, in which the phonons' mesh, the k-points and the Fermi surface's mesh stood for supercells of the following widths. At 12, 36 and 96 Å, some phonons came out imaginary between the calculated wavevectors, and λ was 1.30. At 16, 31 and 94 Å, a calculated phonon was imaginary, at 2.8i meV. The last run that gave numbers is the one at 12, 36 and 96 Å.", "The run's numbers follow all the same. They may be far off.", "Coupling: λ = 1.30, with 0.61 states per eV per atom at PBEsol's Fermi level. The density of states is averaged over much less than 0.1 eV, and a mean over that range differs from it. The phonons that couple have a logarithmic mean of 6.8 meV and a root mean square of 10.6 meV, so λ⟨ω²⟩ = 145 meV². That product goes inversely as the mass of the atoms that move, so it weighs light atoms most, and compares the strength of scattering only between crystals of like masses. The highest phonon is 33.0 meV.", "Phonons under 5.8 meV give half of λ. By wavevector, the 41% of the zone that couples most strongly gives half. The three lowest of the 30 branches give 49%. By the atoms that move, Y gives 0.16, Pt gives 0.84 and Ge gives 0.30.", "Transition: the isotropic Eliashberg equations give 6.9 K with an assumed repulsion of μ* = 0.13 at the phonons' root mean square energy, 8.0 K with 0.10 and 5.9 K with 0.16. McMillan's formula gives 6.9 K, and Allen and Dynes's 7.6 K.", "The anisotropic equations, which let the gap vary over the Fermi surface as it can in a clean crystal, and follow the density of states away from the Fermi level, give 7.3 K. At a quarter of that temperature, the middle 90% of the states at the Fermi level have gaps of 1.05 to 1.70 meV, a spread of 51% of their mean.", "The coupling makes the electrons 1 + λ = 2.30 times as heavy, and with that their heat capacity over the temperature is γ = 16.59 mJ/(mol K²) per formula unit. The bands alone give a plasma energy of E = 4.2 eV and a Fermi speed of v = 0.45 × 10⁶ m/s, in the mean over directions. Without defects, the London penetration depth is then ħc√(1 + λ)/E = 71 nm. Mitrović's fit gives a superconducting gap of Δ = 1.22 meV for the isotropic transition, and so a coherence length of ħv/(πΔ(1 + λ)) = 33.3 nm.", "With an eighth of the points on the mesh for the Fermi surface, λ comes out within 1%, and the transition within 0.1 K. The density of states on the mesh for the Fermi surface is 3% above the converged one, so λ is probably about as much too high. The figure that is given for the states at the Fermi level is the converged one, and not the mesh's. These numbers are from the run at 12, 36 and 96 Å. At q = (0, 0, 0.5), q = (0.5, 0, 0.5) and q = (0.5, 0.5, 0.5) in the reciprocal axes of the cell that is given, where a distortion would double the primitive cell, the phonons are merely interpolated, so an instability there could be missed. The usual correction of the interpolated phonons, from a finer mesh of k-points, couldn't be had, so they are interpolated plainly, which can put λ a fifth or more off.", "The remaining notes are on the crystal's structure and ground state.", "The crystal lies 16 meV per atom above another structure of this formula, one built by analogy with a form of LaPt₂Ge₂, in space group P2_1/c."], "on_the_method": {"known_error": "In our tests on 11 heavy superconductors it gave 0.4 to 3.4 times the measured transition temperatures, and typically 0.8 times. Those runs had passed the checks that this one failed."}}, "run_times": {"this_property": ["PBEsol single point, 2 runs (10 atoms): 6 s (64 k-points) and 11 s (486 k-points) on 4 vCPUs (AMD EPYC).", "PBEsol relaxation (10 atoms, 196 k-points, 7 steps): 19 s on 4 vCPUs (AMD EPYC).", "PBEsol+SOC DFPT electron–phonon coupling with its ground state, Boltzmann resistivity and Eliashberg equations (10 atoms, 216 k-points, 8-point q-mesh, 4,096-point fine k- and q-mesh): 68 min on 60 vCPUs (Intel Xeon).", "PBEsol+SOC DFPT electron–phonon coupling with its ground state, Boltzmann resistivity and Eliashberg equations, stopped early after an imaginary phonon (10 atoms, 128 k-points, 16-point q-mesh): 12 min on 60 vCPUs (Intel Xeon).", "Together these used 80 vCPU-hours."]}}